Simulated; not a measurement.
{"formula": "SrPt2P", "space_group": "P6_222", "property": "optical response and colour of a metal", "method": {"name": "r²SCAN", "program": "dft", "known_error": "In our tests on 21 metals, its reflectance near 633 nm missed the measured one by 4 percentage points in the median, but by 19 to 28 in copper, TiN and AuAl₂, and in an earlier test by 38 in VN."}, "notes": ["The spectrum is that of independent particles, without local fields or spin–orbit coupling. The free electrons' damping isn't calculated, but taken as 0.1 eV. The transitions between bands are smeared by 0.1 eV, and their lifetimes, which would smooth peaks and dips, are left out.", "A reflectance is a flat surface's at normal incidence, and the colour is that of its mirror reflection in daylight. They and ε are means over polarisations. The film is free-standing and has that mean ε, and the sunlight is AM1.5G. The sphere is far smaller than the wavelength, and a value for a range is a mean over photon energy.", "The lowest plasmon is taken as the first energy at which ε₁ rises through zero with an ε₂ under 2, or under 5 if that zero is sharp. The strongest peak of energy loss can lie far higher. Over 8 eV ε₁ often grazes zero, so the plasmon can be many eV wide, and another zero could have counted. Its energy hasn't been tested against measurement."], "values": {"unscreened_plasma_energy_of_free_electrons_eV": 2.59, "least_unscreened_plasma_energy_over_polarisations_eV": 2.47, "polarisation_of_plasmon_and_onset": "along c", "lowest_plasmon_eV": 12.13, "interband_onset_eV": null, "reflectance_percent": {"450 nm": 43, "550 nm": 48, "633 nm": 50, "650 nm": 49}, "permittivity_at_633_nm": {"ε1": 4.6, "ε2": 19}, "interband_ε2": {"0.5 eV": 35, "0.75 eV": 30, "1 eV": 16, "1.25 eV": 19, "1.5 eV": 14, "2 eV": 19, "3 eV": 11, "5 eV": 6.3}, "colour_CIELAB": {"L*": 75, "a*": 2, "b*": 5, "C*": 6}, "sunlight_absorbed_by_an_opaque_piece_percent": 51, "daylight_through_a_10_nm_film_percent": 29, "width_of_hyperbolic_range_eV": 0.0, "absorption_of_a_small_sphere_in_water_um2_per_um3": {"400 to 700 nm": 17, "700 to 1350 nm": 6.0}, "mean_interband_ε2_from_800_to_2500_nm": 22}, "structure": {"cell": {"a": 6.071, "c": 7.462}, "sites": [["Sr", "3c", 0.5, 0, 0], ["Pt", "6i", 0.1341, 0.2682, 0], ["P", "3d", 0.5, 0, 0.5]], "relaxed_in": "r²SCAN", "starting_structure": "a calculated one, made by putting other elements into a structure from the Materials Project or the Crystallography Open Database and relaxing it with the learned potential PET-OMat"}, "ground_state": {"method": "r²SCAN", "program": "dft", "energy_above_hull_meV_per_atom": 4, "magnetic_order": "none"}, "notes_on_the_results": {"notes": ["The free electrons' plasma energy is 2.59 eV (2.5 across c and 2.8 along c). The plasmon is given for light polarised along c, where the crystal conducts best. That polarisation's ε₁ first rises through zero at 0.60 eV, but with an ε₂ of 22 that is too damped to count as a plasmon. The lowest zero that is sharp, or has little loss, is the plasmon at 12.13 eV.", "Up to 8 eV, the mean ε₂ of the transitions between bands has a local peak of 20 at 1.8 eV. For light polarised along c, the ε₂ of the transitions between bands is already over 1 at 0.3 eV, the lowest energy that is looked at, so no onset is given. A clear window, in which it stays under 1 just above the plasmon, is looked for only where the plasmon lies under 5 eV.", "At 633 nm, by axis, ε is 7.4 + 18i across c and −0.89 + 21i along c. Depending on the polarisation, it reflects 47% across c and 55% along c, a contrast of 8 points.", "The absorption of a small sphere of it in water has no strong, clear peak between 0.5 and 5 eV, but rises to 63 μm² per μm³ by 5 eV. The sphere's plasmon needs ε₁ near −3.5 and a small ε₂.", "From 4.46 eV to 5.45 eV, ε₁ is negative for one polarisation and positive for another, and that is the widest of several such stretches. But to count as hyperbolic it has to be larger in size than ε₂ in both, and no such range is 0.05 eV wide. Within that stretch it comes nearest at 5.23 eV, where ε is 0.98 + 5.8i across c and −0.90 + 5.4i along c."]}, "run_times": {"this_property": ["r²SCAN single point with independent-particle optics (12 atoms, 294 k-points, 191 bands, k·p interpolation between the k-points): 2.0 min on 4 vCPUs (AMD EPYC)."]}}